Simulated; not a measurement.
{"formula": "CaAg2F8", "space_group": "P4/mcc", "property": "lattice thermal conductivity", "of": {"temperature_K": 300}, "method": {"name": "the phonons' Boltzmann equation with three-phonon, four-phonon and isotope scattering, and wave-like tunnelling between branches, on forces from r²SCAN", "program": "The DFT code, phono3py 4.13 and FourPhonon 1.3, with our own scripts for the force constants", "known_error": "In our tests near 300 K, some in PBEsol, crystals that were too anharmonic for this method or had imaginary modes came out at 0.3 to 4 times the measured value."}, "notes": ["The crystal is taken as perfectly ordered, and any mixing of its elements on one kind of site, as in a solid solution, would usually lower the conductivity, and greatly if their masses differ widely.", "Wavevectors q are in the reciprocal axes of the conventional cell.", "The remaining notes are on the crystal's structure and ground state.", "In our tests on oxides and fluorides of Cu or Ag that is beyond divalent, the gap in r²SCAN was typically 45 to 65% narrower than HSE06's, which may itself be too wide."], "caution": "Some of these results are doubtful; see the notes after them.", "values": {"conductivity_W_per_m_K": null}, "structure": {"cell": {"a": 5.583, "c": 10.602}, "sites": [["Ag", "4e", 0, 0.5, 0], ["Ca", "2a", 0, 0, 0.25], ["F", "16n", 0.1594, 0.3081, 0.1251]], "relaxed_in": "r²SCAN", "starting_structure": "a guess, made by putting other elements into another crystal's structure, and relaxing or resizing it with learned potentials"}, "ground_state": {"method": "r²SCAN", "program": "dft", "energy_above_hull_meV_per_atom": 0, "magnetic_order": "none"}, "notes_on_the_results": {"notes": ["The conductivity isn't settled, since at 300 K the calculated widths of its phonons are on average 9.5% of their frequencies, and we trust this perturbation theory only up to 8%. Without four-phonon scattering, whose calculated rates are unsure once they are so high, the mean width would be 4.2%. The fitted force constants give no imaginary phonon.", "The solution itself came to 0.92 W/(m K), as a mean over directions. That and the figures below may be far off, and count as no values. In our tests, crystals that were too anharmonic mostly came out at 0.4 to 0.9 times their measured conductivities, but CuI at 4 times. The force constants were fitted to the forces in 62 randomly displaced supercells, with Born charges found by perturbation theory with r²SCAN.", "By direction, the solution came to 0.85 W/(m K) in the plane of a and b, and 1.06 along c.", "The heat capacity is 2.33 MJ/(m³ K). In displacements as large as classical thermal motion's, the cubic forces are 17% of the harmonic ones. The strongest bonds set that figure, which says little of a loosely held atom. Over all the modes, most of which carry little heat, the phonons' widths are on average 9.5% of their frequencies, and would be 4.2% without four-phonon scattering. Four-phonon collisions make 37% of the scattering of those that carry the heat.", "Half of the heat is carried by phonons below 51 cm⁻¹, and nine tenths below 243, in a spectrum that reaches 632 and whose widest gap runs from 334 to 473. Half is carried by free paths of over 1.9 nm, in modes that hold 2.4% of the heat capacity. Half is carried by phonons that are faster than 1.6 km/s, and half by those that live longer than 1.6 ps. These medians follow whichever modes still carry the heat, so more scattering can raise them.", "By frequency, in steps of 50 cm⁻¹ from zero, the shares of the heat are 49, 20, 8, 9, 5 and 4%, with 5% above 300. By branch, counted from the lowest at each wavevector, the first 6 carry 13, 17, 15, 6, 4 and 1%, and the other 60 together 43%.", "These are the 8 modes with the largest shares of the heat on this mesh of 245 wavevectors, each with its number of equivalent wavevectors, its frequency, speed and lifetime, and their joint share: branch 2 at q = (1/7, 0, 0), ×4, 18 cm⁻¹, 2.1 km/s, 14 ps, 5.4%; branch 1 at q = (1/7, 0, 0), ×4, 17 cm⁻¹, 1.9 km/s, 16 ps, 5.2%; branch 3 at q = (0, 0, 1/5), ×2, 26 cm⁻¹, 4.0 km/s, 11 ps, 5.0%; branch 3 at q = (1/7, 0, 0), ×4, 29 cm⁻¹, 3.2 km/s, 5.3 ps, 4.6%; branch 2 at q = (1/7, 0, 1/5), ×8, 22 cm⁻¹, 2.0 km/s, 7.2 ps, 4.0%; branch 1 at q = (1/7, 0, 1/5), ×8, 22 cm⁻¹, 1.9 km/s, 6.1 ps, 3.0%; branch 2 at q = (0, 0, 1/5), ×2, 12 cm⁻¹, 1.9 km/s, 21 ps, 2.1%; branch 1 at q = (0, 0, 1/5), ×2, 12 cm⁻¹, 1.9 km/s, 21 ps, 2.1%. The modes nearest Γ also stand for the longer waves that the mesh misses, so their shares, and those of the lowest frequencies, depend on the mesh. The four-phonon rates are sampled at random, so the lifetime and share of a mode that is scattered mostly that way can be far off.", "It would be 61% higher without four-phonon scattering, the same with one isotope of each element, and the same by relaxation times, which treat every collision as resisting the flow. Tunnelling between modes gives 47% of it, or 0.43 W/(m K), which is left out of the shares of the heat above. Our own correction for the longest sound waves, which phono3py's mesh samples poorly, gives 7% of the conductivity. In grains of 100 nm, whose walls scatter every phonon, it is 0.87 W/(m K), or 95% as much. That includes 0.43 W/(m K) of tunnelling, which was calculated again with the walls' scattering added to the modes' widths. Of the heat in those grains, tunnelling aside, half is carried below 56 cm⁻¹ and nine tenths below 250, and the lowest three branches carry 41%. With tunnelling, the conductivity within such a grain is 0.81 W/(m K) along a, 0.81 along b and 1.00 along c. Tunnelling isn't calculated again for the mean values without four-phonon scattering and with one isotope of each element, but is held at 0.43 W/(m K).", "By the fitted force constants, the lowest optical mode at Γ is 28 cm⁻¹, with 92% of its kinetic energy on F; and the lowest mode of the waves that double the cell, at Z, is 26 cm⁻¹, moving the atoms mostly perpendicular to c, with 55% of its kinetic energy on F and 35% on Ag. Under 40 cm⁻¹ the fit can be off by tens of cm⁻¹, and can hide a weak instability. A mode can be low because its atoms are heavy, so these shares needn't show which atom is held most loosely.", "At 300 K its phonons are strongly damped. Heat then also shifts their frequencies, which is left out, and can change the value by a third or more.", "A separate calculation of its harmonic spectrum, by frozen waves, found no imaginary mode at its own wavevectors."]}, "run_times": {"this_property": ["Drawing of randomly displaced supercells: 1 s on 4 vCPUs (AMD EPYC).", "r²SCAN single point, 66 runs: from 10 s (66 atoms, 6 k-points) to 40 s (110 atoms, 2×2×2 k-mesh) on 16 vCPUs (AMD EPYC), summing to 23 min.", "r²SCAN DFPT permittivity and Born charges with their ground state (22 atoms, 75 k-points, further k-points of its own for the field's response): 22 s on 16 vCPUs (AMD EPYC).", "phono3py and FourPhonon, phonon Boltzmann transport with three-phonon scattering and randomly sampled four-phonon processes, after a fit of force constants to given forces (22 atoms, 245 three-phonon q-points): 2.5 min on 16 vCPUs (AMD EPYC).", "Together these used 7.0 vCPU-hours."]}}